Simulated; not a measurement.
{"material": "amorphous Mg₀.₈Si₀.₂O₀.₈₇N₀.₂₂ on 4H-SiC", "family": "amorphous insulators on GaN and silicon carbide", "design": {"channel": "4H-SiC", "host": "Mg", "guest": "Si", "share": 0.2, "nitrogen": 0.2}, "what": "one periodic stack of amorphous Mg₀.₈Si₀.₂O₀.₈₇N₀.₂₂ and 4H-SiC(0001), with two interfaces", "formula": "Mg48C120H24N16O60Si132", "method": "Quenched from the melt with the learned potential PET-MAD, and partly relaxed in r²SCAN with the channel's inner planes held. The barriers use this stack's line-up, HSE06 edges for the channel, and dielectric-dependent PBE0 edges for the vibrating glass. The channel is two mirrored halves, whose backs are capped with hydrogen and face each other across a gap.", "check_against_measurements": {"summary": "Barriers for holes were compared with 18 photoemission values from three groups, mostly of simple oxides on GaN. A change of insulator within one group's values was 0.63 eV off, against 1.03 eV for predicting no change, but among the metal oxides alone it was hardly better than predicting no change. Barriers for electrons failed the same check (1.6 eV off, no better than no change), and oxynitrides, the interface's own dipole and the other properties are unchecked.", "properties": {"barrier for holes": {"bar": "missed, with an error in a change of 0.63 eV, where 0.5 was allowed and predicting no change gives 1.03", "least_change_taken_as_resolved": "0.65 eV"}}, "failed": {"barrier for electrons": "an error in a change of 1.63 eV, against a bar of 0.50 and 1.60 for predicting no change"}}, "known_limit": "Against 12 measured cases on GaN and SiC, ten of this method's conduction edges were within about 0.8 eV, as often high as low. MgO's was about 3 eV too low, and that of an oxide of Al and Ti 1.5 eV too high. So a change in the barrier for electrons between insulators was no better than predicting none.", "caveats": ["By our own rule, a cell is partly crystallised if its cations' strongest Bragg peak is over half a perfect crystal's. Glassy ones have 0.15 to 0.4 of it, and some lie between.", "The hybrid's gaps of these glasses can miss those of real films by about 2 eV either way. Silica's is 9.9 eV against a measured 8.9 (Afanas'ev and Stesmans, 2000), and MgO's barriers on GaN are 2.3 eV for holes and 0.1 for electrons, against a measured 1.2 and 2.8 (Supardan and colleagues, 2019)."], "why_null": "On GaN, this method put the conduction edge about 3 eV too low for MgO, and 1.5 eV too high for an oxide of Al and Ti, so it gives no barrier for electrons for insulators like those.", "quench_ps": 13.8, "partly_crystallised": false, "strongest_bragg_peak_of_the_cations": 0.226, "barriers_ev": {"electrons": null, "holes": 1.405}, "r2scan_gap_at_one_k_point_ev": 1.884, "largest_force_left_ev_angstrom": 0.049, "structure_from_learned_potential": {"lattice_angstrom": [[9.228, 5.328, 0.0], [-9.228, 5.328, 0.0], [0.0, 0.0, 46.3]], "sites_fractional": [["Si", 0.0028, 0.5068, 0.5932], ["Si", 0.1699, 0.8372, 0.5925], ["Si", 0.006, 0.0142, 0.593], ["Si", 0.1686, 0.338, 0.5897], ["Si", 0.3363, 0.6705, 0.5924], ["Si", 0.3335, 0.1687, 0.5915], ["Si", 0.5001, 0.5013, 0.5934], ["Si", 0.6685, 0.8363, 0.5922], ["Si", 0.5003, 0.0043, 0.5925], ["Si", 0.6646, 0.3346, 0.592], ["Si", 0.8358, 0.6731, 0.592], ["Si", 0.8327, 0.1721, 0.5928], ["C", 0.1694, 0.6705, 0.5788], ["C", 0.3342, 0.0019, 0.5783], ["C", 0.1692, 0.1719, 0.5769], ["C", 0.3369, 0.5053, 0.5785], ["C", 0.5019, 0.8372, 0.579], ["C", 0.5006, 0.3367, 0.5785], ["C", 0.6669, 0.6684, 0.5791], ["C", 0.8346, 0.0044, 0.5791], ["C", 0.6662, 0.1698, 0.5784], ["C", 0.8339, 0.5036, 0.5793], ["C", 0.0031, 0.8407, 0.5797], ["C", 0.0003, 0.3385, 0.579], ["Si", 0.1671, 0.6672, 0.5378], ["Si", 0.3334, 0.0001, 0.5376], ["Si", 0.1668, 0.167, 0.5369], ["Si", 0.3344, 0.5011, 0.5375], ["Si", 0.5002, 0.8341, 0.5378], ["Si", 0.5001, 0.3341, 0.5376], ["Si", 0.6665, 0.6666, 0.5378], ["Si", 0.8336, 0.0007, 0.5379], ["Si", 0.6663, 0.167, 0.5376], ["Si", 0.8333, 0.5005, 0.5379], ["Si", 0.0007, 0.835, 0.538], ["Si", 0.9996, 0.3342, 0.5377], ["C", 0.1667, 0.5, 0.524], ["C", 0.3333, 0.8333, 0.524], ["C", 0.1667, 1.0, 0.524], ["C", 0.3333, 0.3333, 0.524], ["C", 0.5, 0.6667, 0.524], ["C", 0.5, 0.1667, 0.524], ["C", 0.6667, 0.5, 0.524], ["C", 0.8333, 0.8333, 0.524], ["C", 0.6667, 1.0, 0.524], ["C", 0.8333, 0.3333, 0.524], ["C", 0.0, 0.6667, 0.524], ["C", 0.0, 0.1667, 0.524], ["Si", 0.1667, 0.5, 0.4831], ["Si", 0.3333, 0.8333, 0.4831], ["Si", 0.1667, 1.0, 0.4831], ["Si", 0.3333, 0.3333, 0.4831], ["Si", 0.5, 0.6667, 0.4831], ["Si", 0.5, 0.1667, 0.4831], ["Si", 0.6667, 0.5, 0.4831], ["Si", 0.8333, 0.8333, 0.4831], ["Si", 0.6667, 1.0, 0.4831], ["Si", 0.8333, 0.3333, 0.4831], ["Si", 0.0, 0.6667, 0.4831], ["Si", 0.0, 0.1667, 0.4831], ["C", 0.1667, 0.6667, 0.4695], ["C", 0.3333, 0.0, 0.4695], ["C", 0.1667, 0.1667, 0.4695], ["C", 0.3333, 0.5, 0.4695], ["C", 0.5, 0.8333, 0.4695], ["C", 0.5, 0.3333, 0.4695], ["C", 0.6667, 0.6667, 0.4695], ["C", 0.8333, 0.0, 0.4695], ["C", 0.6667, 0.1667, 0.4695], ["C", 0.8333, 0.5, 0.4695], ["C", 0.0, 0.8333, 0.4695], ["C", 0.0, 0.3333, 0.4695], ["Si", 0.1667, 0.6667, 0.4287], ["Si", 0.3333, 0.0, 0.4287], ["Si", 0.1667, 0.1667, 0.4287], ["Si", 0.3333, 0.5, 0.4287], ["Si", 0.5, 0.8333, 0.4287], ["Si", 0.5, 0.3333, 0.4287], ["Si", 0.6667, 0.6667, 0.4287], ["Si", 0.8333, 0.0, 0.4287], ["Si", 0.6667, 0.1667, 0.4287], ["Si", 0.8333, 0.5, 0.4287], ["Si", 0.0, 0.8333, 0.4287], ["Si", 0.0, 0.3333, 0.4287], ["C", 1.0, 0.5, 0.4153], ["C", 0.1667, 0.8333, 0.4153], ["C", 0.0, 0.0, 0.4153], ["C", 0.1667, 0.3333, 0.4153], ["C", 0.3333, 0.6667, 0.4153], ["C", 0.3333, 0.1667, 0.4153], ["C", 0.5, 0.5, 0.4153], ["C", 0.6667, 0.8333, 0.4153], ["C", 0.5, 1.0, 0.4153], ["C", 0.6667, 0.3333, 0.4153], ["C", 0.8333, 0.6667, 0.4153], ["C", 0.8333, 0.1667, 0.4153], ["Si", 1.0, 0.5, 0.3744], ["Si", 0.1667, 0.8333, 0.3744], ["Si", 0.0, 0.0, 0.3744], ["Si", 0.1667, 0.3333, 0.3744], ["Si", 0.3333, 0.6667, 0.3744], ["Si", 0.3333, 0.1667, 0.3744], ["Si", 0.5, 0.5, 0.3744], ["Si", 0.6667, 0.8333, 0.3744], ["Si", 0.5, 1.0, 0.3744], ["Si", 0.6667, 0.3333, 0.3744], ["Si", 0.8333, 0.6667, 0.3744], ["Si", 0.8333, 0.1667, 0.3744], ["C", 0.1667, 0.6667, 0.3607], ["C", 0.3333, 0.0, 0.3607], ["C", 0.1667, 0.1667, 0.3607], ["C", 0.3333, 0.5, 0.3607], ["C", 0.5, 0.8333, 0.3607], ["C", 0.5, 0.3333, 0.3607], ["C", 0.6667, 0.6667, 0.3607], ["C", 0.8333, 0.0, 0.3607], ["C", 0.6667, 0.1667, 0.3607], ["C", 0.8333, 0.5, 0.3607], ["C", 0.0, 0.8333, 0.3607], ["C", 0.0, 0.3333, 0.3607], ["H", 0.1667, 0.6667, 0.3376], ["H", 0.3333, 0.0, 0.3376], ["H", 0.1667, 0.1667, 0.3376], ["H", 0.3333, 0.5, 0.3376], ["H", 0.5, 0.8333, 0.3376], ["H", 0.5, 0.3333, 0.3376], ["H", 0.6667, 0.6667, 0.3376], ["H", 0.8333, 0.0, 0.3376], ["H", 0.6667, 0.1667, 0.3376], ["H", 0.8333, 0.5, 0.3376], ["H", 0.0, 0.8333, 0.3376], ["H", 0.0, 0.3333, 0.3376], ["Si", 0.9963, 0.4988, 0.9966], ["Si", 0.1649, 0.8299, 0.9996], ["Si", 0.9964, 0.9974, 0.0079], ["Si", 0.1563, 0.3308, 0.0018], ["Si", 0.3281, 0.6626, 0.9972], ["Si", 0.3354, 0.1637, 0.0007], ["Si", 0.4945, 0.4942, 0.0], ["Si", 0.6569, 0.8252, 0.9989], ["Si", 0.5009, 0.9983, 0.9993], ["Si", 0.6652, 0.3336, 0.9987], ["Si", 0.8267, 0.664, 0.9975], ["Si", 0.8289, 0.167, 0.9991], ["C", 0.1638, 0.6638, 0.0126], ["C", 0.3319, 0.9971, 0.0134], ["C", 0.1662, 0.165, 0.0138], ["C", 0.3285, 0.4972, 0.0132], ["C", 0.4953, 0.8292, 0.013], ["C", 0.4979, 0.3306, 0.0139], ["C", 0.6624, 0.6631, 0.0128], ["C", 0.8279, 0.9967, 0.0126], ["C", 0.6644, 0.1663, 0.0133], ["C", 0.8314, 0.5014, 0.0123], ["C", 0.9959, 0.8296, 0.0127], ["C", 0.9926, 0.3317, 0.0139], ["Si", 0.1666, 0.6658, 0.0535], ["Si", 0.3339, 0.9994, 0.0542], ["Si", 0.1676, 0.1671, 0.0554], ["Si", 0.3327, 0.5006, 0.0541], ["Si", 0.4984, 0.8319, 0.0538], ["Si", 0.5003, 0.333, 0.0544], ["Si", 0.6656, 0.6654, 0.0539], ["Si", 0.8315, 0.9995, 0.0548], ["Si", 0.6665, 0.1673, 0.054], ["Si", 0.833, 0.5002, 0.0534], ["Si", 0.9991, 0.8313, 0.0549], ["Si", 0.9982, 0.3341, 0.0543], ["C", 0.1667, 0.5, 0.0679], ["C", 0.3333, 0.8333, 0.0679], ["C", 0.1667, 1.0, 0.0679], ["C", 0.3333, 0.3333, 0.0679], ["C", 0.5, 0.6667, 0.0679], ["C", 0.5, 0.1667, 0.0679], ["C", 0.6667, 0.5, 0.0679], ["C", 0.8333, 0.8333, 0.0679], ["C", 0.6667, 1.0, 0.0679], ["C", 0.8333, 0.3333, 0.0679], ["C", 0.0, 0.6667, 0.0679], ["C", 0.0, 0.1667, 0.0679], ["Si", 0.1667, 0.5, 0.1088], ["Si", 0.3333, 0.8333, 0.1088], ["Si", 0.1667, 1.0, 0.1088], ["Si", 0.3333, 0.3333, 0.1088], ["Si", 0.5, 0.6667, 0.1088], ["Si", 0.5, 0.1667, 0.1088], ["Si", 0.6667, 0.5, 0.1088], ["Si", 0.8333, 0.8333, 0.1088], ["Si", 0.6667, 1.0, 0.1088], ["Si", 0.8333, 0.3333, 0.1088], ["Si", 0.0, 0.6667, 0.1088], ["Si", 0.0, 0.1667, 0.1088], ["C", 0.1667, 0.6667, 0.1224], ["C", 0.3333, 0.0, 0.1224], ["C", 0.1667, 0.1667, 0.1224], ["C", 0.3333, 0.5, 0.1224], ["C", 0.5, 0.8333, 0.1224], ["C", 0.5, 0.3333, 0.1224], ["C", 0.6667, 0.6667, 0.1224], ["C", 0.8333, 0.0, 0.1224], ["C", 0.6667, 0.1667, 0.1224], ["C", 0.8333, 0.5, 0.1224], ["C", 0.0, 0.8333, 0.1224], ["C", 0.0, 0.3333, 0.1224], ["Si", 0.1667, 0.6667, 0.1632], ["Si", 0.3333, 0.0, 0.1632], ["Si", 0.1667, 0.1667, 0.1632], ["Si", 0.3333, 0.5, 0.1632], ["Si", 0.5, 0.8333, 0.1632], ["Si", 0.5, 0.3333, 0.1632], ["Si", 0.6667, 0.6667, 0.1632], ["Si", 0.8333, 0.0, 0.1632], ["Si", 0.6667, 0.1667, 0.1632], ["Si", 0.8333, 0.5, 0.1632], ["Si", 0.0, 0.8333, 0.1632], ["Si", 0.0, 0.3333, 0.1632], ["C", 1.0, 0.5, 0.1766], ["C", 0.1667, 0.8333, 0.1766], ["C", 0.0, 0.0, 0.1766], ["C", 0.1667, 0.3333, 0.1766], ["C", 0.3333, 0.6667, 0.1766], ["C", 0.3333, 0.1667, 0.1766], ["C", 0.5, 0.5, 0.1766], ["C", 0.6667, 0.8333, 0.1766], ["C", 0.5, 1.0, 0.1766], ["C", 0.6667, 0.3333, 0.1766], ["C", 0.8333, 0.6667, 0.1766], ["C", 0.8333, 0.1667, 0.1766], ["Si", 1.0, 0.5, 0.2175], ["Si", 0.1667, 0.8333, 0.2175], ["Si", 0.0, 0.0, 0.2175], ["Si", 0.1667, 0.3333, 0.2175], ["Si", 0.3333, 0.6667, 0.2175], ["Si", 0.3333, 0.1667, 0.2175], ["Si", 0.5, 0.5, 0.2175], ["Si", 0.6667, 0.8333, 0.2175], ["Si", 0.5, 1.0, 0.2175], ["Si", 0.6667, 0.3333, 0.2175], ["Si", 0.8333, 0.6667, 0.2175], ["Si", 0.8333, 0.1667, 0.2175], ["C", 0.1667, 0.6667, 0.2311], ["C", 0.3333, 0.0, 0.2311], ["C", 0.1667, 0.1667, 0.2311], ["C", 0.3333, 0.5, 0.2311], ["C", 0.5, 0.8333, 0.2311], ["C", 0.5, 0.3333, 0.2311], ["C", 0.6667, 0.6667, 0.2311], ["C", 0.8333, 0.0, 0.2311], ["C", 0.6667, 0.1667, 0.2311], ["C", 0.8333, 0.5, 0.2311], ["C", 0.0, 0.8333, 0.2311], ["C", 0.0, 0.3333, 0.2311], ["H", 0.1667, 0.6667, 0.2543], ["H", 0.3333, 0.0, 0.2543], ["H", 0.1667, 0.1667, 0.2543], ["H", 0.3333, 0.5, 0.2543], ["H", 0.5, 0.8333, 0.2543], ["H", 0.5, 0.3333, 0.2543], ["H", 0.6667, 0.6667, 0.2543], ["H", 0.8333, 0.0, 0.2543], ["H", 0.6667, 0.1667, 0.2543], ["H", 0.8333, 0.5, 0.2543], ["H", 0.0, 0.8333, 0.2543], ["H", 0.0, 0.3333, 0.2543], ["O", 0.0484, 0.2866, 0.9043], ["O", 0.4991, 0.5011, 0.6295], ["N", 0.6085, 0.3966, 0.7245], ["O", 0.7049, 0.538, 0.6759], ["Mg", 0.0523, 0.444, 0.876], ["O", 0.5147, 0.6692, 0.6829], ["Mg", 0.2658, 0.9312, 0.7094], ["N", 0.9957, 0.4959, 0.9601], ["O", 0.0383, 0.6066, 0.9003], ["Si", 0.9976, 0.9526, 0.6998], ["Mg", 0.6709, 0.1762, 0.6532], ["Si", 0.0352, 0.1272, 0.8055], ["N", 0.3323, 0.8098, 0.8092], ["N", 0.3246, 0.1693, 0.6281], ["Mg", 0.8666, 0.5618, 0.8767], ["Mg", 0.3437, 0.6704, 0.7053], ["Mg", 0.4151, 0.6097, 0.7616], ["Si", 0.8472, 0.8264, 0.8322], ["Mg", 0.4454, 0.6002, 0.9367], ["O", 0.3395, 0.6697, 0.6285], ["O", 0.3217, 0.1868, 0.7319], ["O", 0.6641, 0.3434, 0.9637], ["Mg", 0.0012, 0.4495, 0.7035], ["O", 0.0697, 0.5228, 0.7933], ["N", 0.3488, 0.9598, 0.8622], ["Mg", 0.6651, 0.6688, 0.6521], ["O", 0.6978, 0.7095, 0.813], ["Mg", 0.1587, 0.6763, 0.9399], ["O", 0.6472, 0.82, 0.9639], ["O", 0.1798, 0.5356, 0.6809], ["Si", 0.2104, 0.3106, 0.8915], ["O", 0.593, 0.6767, 0.9057], ["Mg", 0.8272, 0.497, 0.6463], ["Si", 0.2205, 0.6253, 0.8136], ["N", 0.9204, 0.583, 0.7201], ["O", 0.4659, 0.1459, 0.9084], ["O", 0.8972, 0.6743, 0.7721], ["Mg", 0.5448, 0.2589, 0.8166], ["O", 0.8398, 0.6796, 0.6281], ["O", 0.5807, 0.9856, 0.9007], ["N", 0.0229, 0.0442, 0.6305], ["Mg", 0.9902, 0.3161, 0.9442], ["Mg", 0.8951, 0.3635, 0.8205], ["O", 0.2054, 0.1938, 0.8168], ["O", 0.2654, 0.2922, 0.6706], ["Mg", 0.6473, 0.8566, 0.8846], ["O", 0.8488, 0.8718, 0.6784], ["O", 0.1627, 0.8246, 0.7447], ["O", 0.9423, 0.8589, 0.7314], ["O", 0.9417, 0.1984, 0.8196], ["Mg", 0.6333, 0.2864, 0.8752], ["Si", 0.9858, 0.7336, 0.7413], ["Mg", 0.8079, 0.8058, 0.7728], ["Si", 0.4823, 0.2196, 0.7188], ["O", 0.6952, 0.455, 0.9049], ["Si", 0.4428, 0.9306, 0.8353], ["O", 0.8249, 0.6726, 0.9619], ["Mg", 0.1332, 0.4028, 0.7695], ["Mg", 0.3128, 0.4948, 0.6541], ["O", 0.0058, 0.5248, 0.6284], ["O", 0.1651, 0.8354, 0.9647], ["O", 0.6679, 0.8326, 0.628], ["O", 0.3176, 0.4741, 0.7312], ["Mg", 0.2214, 0.2748, 0.7117], ["Mg", 0.0078, 0.8566, 0.6469], ["Mg", 0.6722, 0.9985, 0.9408], ["Mg", 0.2922, 0.3078, 0.9508], ["Mg", 0.1799, 0.6726, 0.6515], ["O", 0.54, 0.854, 0.847], ["O", 0.4044, 0.107, 0.7892], ["O", 0.8246, 0.1583, 0.964], ["Mg", 0.8286, 0.5052, 0.942], ["O", 0.4806, 0.4783, 0.9648], ["N", 0.4816, 0.1603, 0.684], ["N", 0.4886, 0.3415, 0.8503], ["O", 0.7064, 0.0023, 0.7292], ["O", 0.3553, 0.8433, 0.6825], ["Mg", 0.5333, 0.489, 0.8858], ["N", 0.738, 0.3607, 0.7943], ["O", 0.4251, 0.802, 0.7436], ["O", 0.5045, 0.0956, 0.7378], ["N", 0.3568, 0.3849, 0.913], ["O", 0.6682, 0.9987, 0.6733], ["N", 0.6259, 0.7292, 0.746], ["Mg", 0.3336, 0.3995, 0.8308], ["Mg", 0.5281, 0.3192, 0.9334], ["Mg", 0.5029, 0.844, 0.6511], ["O", 0.5055, 0.0011, 0.9642], ["O", 0.1368, 0.3085, 0.9673], ["O", 0.8227, 0.172, 0.6277], ["Mg", 0.7553, 0.7747, 0.9353], ["O", 0.1704, 0.8339, 0.6286], ["Mg", 0.5261, 0.7466, 0.8119], ["O", 0.8837, 0.7042, 0.8457], ["Si", 0.1887, 0.1935, 0.6408], ["N", 0.9479, 0.945, 0.8057], ["O", 0.1567, 0.141, 0.8813], ["Mg", 0.3351, 0.9038, 0.7713], ["O", 0.2268, 0.4118, 0.8639], ["O", 0.076, 0.1884, 0.7712], ["O", 0.6597, 0.332, 0.628], ["O", 0.339, 0.1664, 0.9647], ["Si", 0.7569, 0.4709, 0.7028], ["O", 0.3247, 0.6548, 0.9616], ["N", 0.3289, 0.5499, 0.8017], ["Mg", 0.5593, 0.0268, 0.7034], ["Mg", 0.1865, 0.7563, 0.8755], ["Mg", 0.83, 0.0147, 0.6489], ["N", 0.6449, 0.9526, 0.7858], ["Mg", 0.335, 0.9949, 0.9471], ["O", 0.2992, 0.8568, 0.9142], ["Mg", 0.2668, 0.1574, 0.7742], ["O", 0.5852, 0.0976, 0.8297], ["O", 0.8092, 0.3718, 0.6827], ["O", 0.8448, 0.3773, 0.8612], ["Mg", 0.6853, 0.851, 0.7009], ["Mg", 0.5408, 0.5487, 0.7181], ["O", 0.1515, 0.6036, 0.8463], ["N", 0.1286, 0.9425, 0.6826], ["Si", 0.4317, 0.988, 0.8957], ["O", 0.9724, 0.3506, 0.7413], ["Mg", 0.6115, 0.1461, 0.7769], ["Mg", 0.297, 0.1332, 0.8547], ["Mg", 0.9133, 0.1455, 0.7401], ["Mg", 0.8874, 0.463, 0.7625], ["Mg", 0.3292, 0.007, 0.6539], ["Mg", 0.4917, 0.3218, 0.6538], ["O", 0.8177, 0.9241, 0.8562], ["O", 0.4953, 0.0047, 0.6281], ["O", 0.1805, 0.3343, 0.6253], ["O", 0.0178, 0.1113, 0.709], ["Mg", 0.7357, 0.0317, 0.8257], ["Si", 0.604, 0.8761, 0.7535], ["Mg", 0.9516, 0.0645, 0.8887], ["Mg", 0.7759, 0.5637, 0.8074], ["O", 0.81, 0.9565, 0.9162]]}, "structure_after_r2scan": {"lattice_angstrom": [[9.228, 5.328, 0.0], [-9.228, 5.328, 0.0], [0.0, 0.0, 46.3]], "sites_fractional": [["Si", 0.0036, 0.5054, 0.5931], ["Si", 0.171, 0.8354, 0.5924], ["Si", 0.0068, 0.013, 0.5929], ["Si", 0.1692, 0.3367, 0.5898], ["Si", 0.3369, 0.6688, 0.5922], ["Si", 0.3343, 0.1673, 0.5914], ["Si", 0.501, 0.4998, 0.5932], ["Si", 0.6692, 0.8346, 0.5921], ["Si", 0.5009, 0.0028, 0.5924], ["Si", 0.6654, 0.3334, 0.5919], ["Si", 0.8364, 0.6712, 0.5919], ["Si", 0.8332, 0.1707, 0.5928], ["C", 0.1701, 0.669, 0.5787], ["C", 0.3349, 0.0009, 0.5782], ["C", 0.17, 0.1712, 0.5769], ["C", 0.3371, 0.5037, 0.5785], ["C", 0.5026, 0.8359, 0.579], ["C", 0.5013, 0.3354, 0.5785], ["C", 0.6677, 0.6672, 0.579], ["C", 0.8352, 0.0033, 0.5791], ["C", 0.6669, 0.1687, 0.5784], ["C", 0.8347, 0.5023, 0.5792], ["C", 0.0037, 0.8393, 0.5797], ["C", 0.0011, 0.3371, 0.5791], ["Si", 0.1673, 0.667, 0.5378], ["Si", 0.3335, 0.9999, 0.5376], ["Si", 0.1669, 0.1669, 0.537], ["Si", 0.3344, 0.5008, 0.5375], ["Si", 0.5003, 0.8338, 0.5379], ["Si", 0.5002, 0.3338, 0.5377], ["Si", 0.6665, 0.6662, 0.5378], ["Si", 0.8337, 0.0005, 0.538], ["Si", 0.6664, 0.1667, 0.5377], ["Si", 0.8334, 0.5001, 0.5379], ["Si", 0.0008, 0.8348, 0.5381], ["Si", 0.9997, 0.3339, 0.5378], ["C", 0.1667, 0.5, 0.524], ["C", 0.3333, 0.8333, 0.524], ["C", 0.1667, 1.0, 0.524], ["C", 0.3333, 0.3333, 0.524], ["C", 0.5, 0.6667, 0.524], ["C", 0.5, 0.1667, 0.524], ["C", 0.6667, 0.5, 0.524], ["C", 0.8333, 0.8333, 0.524], ["C", 0.6667, 1.0, 0.524], ["C", 0.8333, 0.3333, 0.524], ["C", 0.0, 0.6667, 0.524], ["C", 0.0, 0.1667, 0.524], ["Si", 0.1667, 0.5, 0.4831], ["Si", 0.3333, 0.8333, 0.4831], ["Si", 0.1667, 1.0, 0.4831], ["Si", 0.3333, 0.3333, 0.4831], ["Si", 0.5, 0.6667, 0.4831], ["Si", 0.5, 0.1667, 0.4831], ["Si", 0.6667, 0.5, 0.4831], ["Si", 0.8333, 0.8333, 0.4831], ["Si", 0.6667, 1.0, 0.4831], ["Si", 0.8333, 0.3333, 0.4831], ["Si", 0.0, 0.6667, 0.4831], ["Si", 0.0, 0.1667, 0.4831], ["C", 0.1667, 0.6667, 0.4695], ["C", 0.3333, 0.0, 0.4695], ["C", 0.1667, 0.1667, 0.4695], ["C", 0.3333, 0.5, 0.4695], ["C", 0.5, 0.8333, 0.4695], ["C", 0.5, 0.3333, 0.4695], ["C", 0.6667, 0.6667, 0.4695], ["C", 0.8333, 0.0, 0.4695], ["C", 0.6667, 0.1667, 0.4695], ["C", 0.8333, 0.5, 0.4695], ["C", 0.0, 0.8333, 0.4695], ["C", 0.0, 0.3333, 0.4695], ["Si", 0.1667, 0.6667, 0.4287], ["Si", 0.3333, 0.0, 0.4287], ["Si", 0.1667, 0.1667, 0.4287], ["Si", 0.3333, 0.5, 0.4287], ["Si", 0.5, 0.8333, 0.4287], ["Si", 0.5, 0.3333, 0.4287], ["Si", 0.6667, 0.6667, 0.4287], ["Si", 0.8333, 0.0, 0.4287], ["Si", 0.6667, 0.1667, 0.4287], ["Si", 0.8333, 0.5, 0.4287], ["Si", 0.0, 0.8333, 0.4287], ["Si", 0.0, 0.3333, 0.4287], ["C", 1.0, 0.5, 0.4153], ["C", 0.1667, 0.8333, 0.4153], ["C", 0.0, 0.0, 0.4153], ["C", 0.1667, 0.3333, 0.4153], ["C", 0.3333, 0.6667, 0.4153], ["C", 0.3333, 0.1667, 0.4153], ["C", 0.5, 0.5, 0.4153], ["C", 0.6667, 0.8333, 0.4153], ["C", 0.5, 1.0, 0.4153], ["C", 0.6667, 0.3333, 0.4153], ["C", 0.8333, 0.6667, 0.4153], ["C", 0.8333, 0.1667, 0.4153], ["Si", 1.0, 0.5, 0.3744], ["Si", 0.1667, 0.8333, 0.3744], ["Si", 0.0, 0.0, 0.3744], ["Si", 0.1667, 0.3333, 0.3744], ["Si", 0.3333, 0.6667, 0.3744], ["Si", 0.3333, 0.1667, 0.3744], ["Si", 0.5, 0.5, 0.3744], ["Si", 0.6667, 0.8333, 0.3744], ["Si", 0.5, 1.0, 0.3744], ["Si", 0.6667, 0.3333, 0.3744], ["Si", 0.8333, 0.6667, 0.3744], ["Si", 0.8333, 0.1667, 0.3744], ["C", 0.1667, 0.6667, 0.3607], ["C", 0.3333, 0.0, 0.3607], ["C", 0.1667, 0.1667, 0.3607], ["C", 0.3333, 0.5, 0.3607], ["C", 0.5, 0.8333, 0.3607], ["C", 0.5, 0.3333, 0.3607], ["C", 0.6667, 0.6667, 0.3607], ["C", 0.8333, 0.0, 0.3607], ["C", 0.6667, 0.1667, 0.3607], ["C", 0.8333, 0.5, 0.3607], ["C", 0.0, 0.8333, 0.3607], ["C", 0.0, 0.3333, 0.3607], ["H", 0.1667, 0.6667, 0.3376], ["H", 0.3333, 0.0, 0.3376], ["H", 0.1667, 0.1667, 0.3376], ["H", 0.3333, 0.5, 0.3376], ["H", 0.5, 0.8333, 0.3376], ["H", 0.5, 0.3333, 0.3376], ["H", 0.6667, 0.6667, 0.3376], ["H", 0.8333, 0.0, 0.3376], ["H", 0.6667, 0.1667, 0.3376], ["H", 0.8333, 0.5, 0.3376], ["H", 0.0, 0.8333, 0.3376], ["H", 0.0, 0.3333, 0.3376], ["Si", 0.997, 0.4974, 0.9964], ["Si", 0.1657, 0.829, 0.9993], ["Si", 0.9976, 0.9975, 0.0074], ["Si", 0.1576, 0.3303, 0.0018], ["Si", 0.329, 0.6618, 0.9973], ["Si", 0.3358, 0.1619, 0.0006], ["Si", 0.4952, 0.4937, 0.0005], ["Si", 0.6577, 0.824, 0.999], ["Si", 0.5018, 0.9972, 0.9992], ["Si", 0.6644, 0.3318, 0.9988], ["Si", 0.8276, 0.6634, 0.9979], ["Si", 0.8298, 0.1658, 0.9989], ["C", 0.1642, 0.6629, 0.0125], ["C", 0.3326, 0.9958, 0.0133], ["C", 0.1669, 0.1643, 0.0138], ["C", 0.3291, 0.4967, 0.0134], ["C", 0.4962, 0.8285, 0.0129], ["C", 0.4979, 0.3295, 0.014], ["C", 0.6632, 0.6625, 0.013], ["C", 0.8283, 0.9955, 0.0125], ["C", 0.6651, 0.1654, 0.0132], ["C", 0.8316, 0.4998, 0.0122], ["C", 0.997, 0.8294, 0.0127], ["C", 0.9936, 0.3307, 0.0138], ["Si", 0.1667, 0.6656, 0.0534], ["Si", 0.3341, 0.9991, 0.0541], ["Si", 0.1675, 0.1668, 0.0553], ["Si", 0.3325, 0.5004, 0.054], ["Si", 0.4984, 0.8317, 0.0537], ["Si", 0.5003, 0.3326, 0.0543], ["Si", 0.6656, 0.6652, 0.0539], ["Si", 0.8317, 0.9993, 0.0547], ["Si", 0.6667, 0.1672, 0.0538], ["Si", 0.833, 0.4998, 0.0533], ["Si", 0.9993, 0.8316, 0.0547], ["Si", 0.9983, 0.334, 0.0541], ["C", 0.1667, 0.5, 0.0679], ["C", 0.3333, 0.8333, 0.0679], ["C", 0.1667, 1.0, 0.0679], ["C", 0.3333, 0.3333, 0.0679], ["C", 0.5, 0.6667, 0.0679], ["C", 0.5, 0.1667, 0.0679], ["C", 0.6667, 0.5, 0.0679], ["C", 0.8333, 0.8333, 0.0679], ["C", 0.6667, 1.0, 0.0679], ["C", 0.8333, 0.3333, 0.0679], ["C", 0.0, 0.6667, 0.0679], ["C", 0.0, 0.1667, 0.0679], ["Si", 0.1667, 0.5, 0.1088], ["Si", 0.3333, 0.8333, 0.1088], ["Si", 0.1667, 1.0, 0.1088], ["Si", 0.3333, 0.3333, 0.1088], ["Si", 0.5, 0.6667, 0.1088], ["Si", 0.5, 0.1667, 0.1088], ["Si", 0.6667, 0.5, 0.1088], ["Si", 0.8333, 0.8333, 0.1088], ["Si", 0.6667, 1.0, 0.1088], ["Si", 0.8333, 0.3333, 0.1088], ["Si", 0.0, 0.6667, 0.1088], ["Si", 0.0, 0.1667, 0.1088], ["C", 0.1667, 0.6667, 0.1224], ["C", 0.3333, 0.0, 0.1224], ["C", 0.1667, 0.1667, 0.1224], ["C", 0.3333, 0.5, 0.1224], ["C", 0.5, 0.8333, 0.1224], ["C", 0.5, 0.3333, 0.1224], ["C", 0.6667, 0.6667, 0.1224], ["C", 0.8333, 0.0, 0.1224], ["C", 0.6667, 0.1667, 0.1224], ["C", 0.8333, 0.5, 0.1224], ["C", 0.0, 0.8333, 0.1224], ["C", 0.0, 0.3333, 0.1224], ["Si", 0.1667, 0.6667, 0.1632], ["Si", 0.3333, 0.0, 0.1632], ["Si", 0.1667, 0.1667, 0.1632], ["Si", 0.3333, 0.5, 0.1632], ["Si", 0.5, 0.8333, 0.1632], ["Si", 0.5, 0.3333, 0.1632], ["Si", 0.6667, 0.6667, 0.1632], ["Si", 0.8333, 0.0, 0.1632], ["Si", 0.6667, 0.1667, 0.1632], ["Si", 0.8333, 0.5, 0.1632], ["Si", 0.0, 0.8333, 0.1632], ["Si", 0.0, 0.3333, 0.1632], ["C", 1.0, 0.5, 0.1766], ["C", 0.1667, 0.8333, 0.1766], ["C", 0.0, 0.0, 0.1766], ["C", 0.1667, 0.3333, 0.1766], ["C", 0.3333, 0.6667, 0.1766], ["C", 0.3333, 0.1667, 0.1766], ["C", 0.5, 0.5, 0.1766], ["C", 0.6667, 0.8333, 0.1766], ["C", 0.5, 1.0, 0.1766], ["C", 0.6667, 0.3333, 0.1766], ["C", 0.8333, 0.6667, 0.1766], ["C", 0.8333, 0.1667, 0.1766], ["Si", 1.0, 0.5, 0.2175], ["Si", 0.1667, 0.8333, 0.2175], ["Si", 0.0, 0.0, 0.2175], ["Si", 0.1667, 0.3333, 0.2175], ["Si", 0.3333, 0.6667, 0.2175], ["Si", 0.3333, 0.1667, 0.2175], ["Si", 0.5, 0.5, 0.2175], ["Si", 0.6667, 0.8333, 0.2175], ["Si", 0.5, 1.0, 0.2175], ["Si", 0.6667, 0.3333, 0.2175], ["Si", 0.8333, 0.6667, 0.2175], ["Si", 0.8333, 0.1667, 0.2175], ["C", 0.1667, 0.6667, 0.2311], ["C", 0.3333, 0.0, 0.2311], ["C", 0.1667, 0.1667, 0.2311], ["C", 0.3333, 0.5, 0.2311], ["C", 0.5, 0.8333, 0.2311], ["C", 0.5, 0.3333, 0.2311], ["C", 0.6667, 0.6667, 0.2311], ["C", 0.8333, 0.0, 0.2311], ["C", 0.6667, 0.1667, 0.2311], ["C", 0.8333, 0.5, 0.2311], ["C", 0.0, 0.8333, 0.2311], ["C", 0.0, 0.3333, 0.2311], ["H", 0.1667, 0.6667, 0.2543], ["H", 0.3333, 0.0, 0.2543], ["H", 0.1667, 0.1667, 0.2543], ["H", 0.3333, 0.5, 0.2543], ["H", 0.5, 0.8333, 0.2543], ["H", 0.5, 0.3333, 0.2543], ["H", 0.6667, 0.6667, 0.2543], ["H", 0.8333, 0.0, 0.2543], ["H", 0.6667, 0.1667, 0.2543], ["H", 0.8333, 0.5, 0.2543], ["H", 0.0, 0.8333, 0.2543], ["H", 0.0, 0.3333, 0.2543], ["O", 0.0615, 0.2818, 0.9045], ["O", 0.5011, 0.4985, 0.6294], ["N", 0.6149, 0.3892, 0.7248], ["O", 0.7077, 0.5357, 0.6769], ["Mg", 0.0658, 0.4376, 0.8754], ["O", 0.5158, 0.6613, 0.6825], ["Mg", 0.2711, 0.9313, 0.7096], ["N", 0.9966, 0.4937, 0.9599], ["O", 0.0562, 0.6005, 0.8988], ["Si", 0.0006, 0.944, 0.6995], ["Mg", 0.6719, 0.1732, 0.6532], ["Si", 0.0476, 0.1224, 0.8055], ["N", 0.3431, 0.8024, 0.8089], ["N", 0.3253, 0.1666, 0.6281], ["Mg", 0.8793, 0.555, 0.8772], ["Mg", 0.3463, 0.6648, 0.7056], ["Mg", 0.4275, 0.5984, 0.7615], ["Si", 0.8625, 0.8214, 0.8325], ["Mg", 0.4564, 0.606, 0.938], ["O", 0.3409, 0.6675, 0.6283], ["O", 0.3272, 0.1774, 0.7311], ["O", 0.6612, 0.34, 0.9638], ["Mg", 0.0046, 0.4388, 0.7026], ["O", 0.0883, 0.5176, 0.7902], ["N", 0.361, 0.9544, 0.8612], ["Mg", 0.6683, 0.6647, 0.6515], ["O", 0.7131, 0.703, 0.8134], ["Mg", 0.1618, 0.6735, 0.9394], ["O", 0.6483, 0.8163, 0.9637], ["O", 0.1845, 0.5329, 0.6806], ["Si", 0.223, 0.3038, 0.8915], ["O", 0.5999, 0.6727, 0.9061], ["Mg", 0.8289, 0.4943, 0.6463], ["Si", 0.2341, 0.6168, 0.8118], ["N", 0.9275, 0.5755, 0.72], ["O", 0.4781, 0.1426, 0.9074], ["O", 0.9079, 0.6697, 0.7721], ["Mg", 0.5587, 0.2527, 0.8164], ["O", 0.8401, 0.6761, 0.628], ["O", 0.5822, 0.9726, 0.9011], ["N", 0.025, 0.0427, 0.6304], ["Mg", 0.9945, 0.3147, 0.9439], ["Mg", 0.9134, 0.3626, 0.8205], ["O", 0.2185, 0.1899, 0.8163], ["O", 0.2678, 0.2889, 0.6706], ["Mg", 0.6568, 0.8521, 0.8845], ["O", 0.8523, 0.865, 0.678], ["O", 0.17, 0.8173, 0.7443], ["O", 0.9489, 0.8507, 0.731], ["O", 0.9552, 0.1937, 0.82], ["Mg", 0.6424, 0.2845, 0.8755], ["Si", 0.993, 0.7264, 0.7411], ["Mg", 0.8169, 0.801, 0.7731], ["Si", 0.4898, 0.2134, 0.7184], ["O", 0.7059, 0.453, 0.905], ["Si", 0.4548, 0.9231, 0.8345], ["O", 0.8269, 0.6714, 0.9623], ["Mg", 0.1455, 0.3954, 0.7659], ["Mg", 0.3186, 0.4936, 0.654], ["O", 0.0068, 0.5226, 0.6283], ["O", 0.1677, 0.8334, 0.9645], ["O", 0.6697, 0.8292, 0.6278], ["O", 0.3127, 0.4613, 0.7323], ["Mg", 0.2239, 0.2642, 0.7117], ["Mg", 0.0101, 0.8543, 0.6464], ["Mg", 0.6751, 0.9951, 0.941], ["Mg", 0.2969, 0.3081, 0.9513], ["Mg", 0.1816, 0.6688, 0.6514], ["O", 0.552, 0.8477, 0.8467], ["O", 0.4151, 0.1011, 0.7888], ["O", 0.8273, 0.1568, 0.9639], ["Mg", 0.8261, 0.5005, 0.9434], ["O", 0.4818, 0.4789, 0.9654], ["N", 0.4887, 0.1576, 0.6833], ["N", 0.5019, 0.3375, 0.8502], ["O", 0.7088, 0.9926, 0.7284], ["O", 0.3617, 0.8402, 0.683], ["Mg", 0.5433, 0.4861, 0.886], ["N", 0.7531, 0.3553, 0.7943], ["O", 0.4327, 0.7912, 0.7442], ["O", 0.5096, 0.0875, 0.7371], ["N", 0.369, 0.3746, 0.9131], ["O", 0.6712, 0.9929, 0.6729], ["N", 0.6353, 0.7199, 0.7449], ["Mg", 0.3477, 0.395, 0.8307], ["Mg", 0.5275, 0.3128, 0.9326], ["Mg", 0.505, 0.8415, 0.6503], ["O", 0.5073, 0.9989, 0.9642], ["O", 0.1406, 0.3087, 0.9671], ["O", 0.8232, 0.1692, 0.6277], ["Mg", 0.7619, 0.7747, 0.9356], ["O", 0.1729, 0.8315, 0.6283], ["Mg", 0.541, 0.7389, 0.812], ["O", 0.9018, 0.7014, 0.8463], ["Si", 0.1903, 0.1915, 0.6408], ["N", 0.961, 0.9403, 0.806], ["O", 0.1669, 0.1346, 0.8807], ["Mg", 0.3411, 0.8946, 0.771], ["O", 0.2426, 0.4081, 0.8643], ["O", 0.0842, 0.1806, 0.7708], ["O", 0.6614, 0.331, 0.6278], ["O", 0.3386, 0.1621, 0.9646], ["Si", 0.7629, 0.4652, 0.703], ["O", 0.3267, 0.6536, 0.9617], ["N", 0.346, 0.5447, 0.8018], ["Mg", 0.5598, 0.0162, 0.7028], ["Mg", 0.1947, 0.7488, 0.8726], ["Mg", 0.8321, 0.0118, 0.6485], ["N", 0.6629, 0.9429, 0.7851], ["Mg", 0.3377, 0.9917, 0.9467], ["O", 0.301, 0.8559, 0.9136], ["Mg", 0.2774, 0.1514, 0.7739], ["O", 0.5958, 0.0878, 0.8277], ["O", 0.8134, 0.3681, 0.682], ["O", 0.8538, 0.3694, 0.8613], ["Mg", 0.6881, 0.8445, 0.6999], ["Mg", 0.5545, 0.5447, 0.7161], ["O", 0.1543, 0.5887, 0.8438], ["N", 0.1325, 0.9361, 0.6821], ["Si", 0.4374, 0.9817, 0.8953], ["O", 0.9751, 0.3378, 0.7399], ["Mg", 0.622, 0.1376, 0.7768], ["Mg", 0.308, 0.1281, 0.8538], ["Mg", 0.9147, 0.1328, 0.7404], ["Mg", 0.9004, 0.4557, 0.7621], ["Mg", 0.3304, 0.0039, 0.6537], ["Mg", 0.4932, 0.3177, 0.6533], ["O", 0.8295, 0.9167, 0.8565], ["O", 0.4962, 0.0021, 0.628], ["O", 0.1825, 0.3327, 0.6254], ["O", 0.0201, 0.1019, 0.7088], ["Mg", 0.7496, 0.0258, 0.8249], ["Si", 0.6122, 0.8656, 0.7529], ["Mg", 0.9619, 0.0606, 0.8886], ["Mg", 0.7905, 0.5589, 0.8073], ["O", 0.8187, 0.9558, 0.9163]]}, "definitions": "The barrier for holes is the channel's valence edge less the insulator's, and that for electrons is the insulator's conduction edge less the channel's. By our own rule, the glass's valence edge passes over one filled level for every 20 anions, which in oxides usually puts it 0.2 to 0.7 eV under the highest, and with nitrogen can put it further. Its conduction edge passes over up to as many empty levels that are spread over fewer than ten atoms.", "run_times": ["r²SCAN and HSE06 on the channel's crystal (8 atoms): 8 s on 16 vCPUs (Intel Xeon).", "melt, quench and vibrations of the glass with PET-MAD, 6 runs (134 atoms): 1,095 to 1,670 s each on 4 vCPUs (Intel Xeon).", "r²SCAN relaxation of the glass in the DFT code, 6 runs (134 atoms): 159 to 777 s each on 16 vCPUs (AMD EPYC, Intel Xeon).", "levels of the glass in the DFT code, once with HSE06 and twice with dielectric-dependent PBE0, 6 runs (134 atoms): 255 to 763 s each on 16 vCPUs (AMD EPYC, Intel Xeon).", "melt and quench of the insulator on the channel with PET-MAD, 10 runs (304 atoms): 1,289 to 2,109 s each on 16 vCPUs (AMD EPYC).", "r²SCAN relaxation of the stack in the DFT code, 10 runs (400 atoms): 158 to 415 s each on 16 vCPUs (AMD EPYC, Intel Xeon)."]}